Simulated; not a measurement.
{"formula": "HfTa2Si", "space_group": "Cmcm", "property": "plasma frequency and Fermi velocity", "method": {"name": "r²SCAN", "program": "The DFT code and BoltzTraP2 26.3.1", "known_error": "In our tests on 28 metals, its plasma frequencies missed the measured ones by 13% in the median and were mostly too high, most of all in the magnets Fe and FeSn, at 1.7 and 2.6 times the measured."}, "notes": ["BoltzTraP2 interpolated the bands from 248 irreducible k-points. The sums over the Fermi surface are at 300 K, without spin–orbit coupling. The plasma frequency is Drude's, unscreened. All electrons are taken to have one mean free path λ, which isn't calculated. Correlations that make electrons heavier are left out."], "structure": {"cell": {"a": 3.576, "b": 9.944, "c": 8.037}, "sites": [["Hf", "4c", 0, 0.0505, 0.25], ["Ta", "8f", 0, 0.3575, 0.0476], ["Si", "4c", 0, 0.7627, 0.25]], "relaxed_in": "r²SCAN", "starting_structure": "a calculated one from the Alexandria database"}, "values": {"plasma_frequency_eV": 3.03, "rms_fermi_velocity_1e5_m_per_s": 3.32, "resistivity_times_mean_free_path_1e-16_ohm_m2": 20.3, "lowest_plasma_frequency_eV": 2.73, "highest_plasma_frequency_eV": 3.29, "resistivity_times_mean_free_path_along_best_axis_1e-16_ohm_m2": 18.4, "resistivity_times_mean_free_path_along_worst_axis_1e-16_ohm_m2": 24.0}, "ground_state": {"method": "r²SCAN", "program": "dft", "energy_above_hull_meV_per_atom": 55, "magnetic_order": "none"}, "notes_on_the_results": {"notes": ["The plasma frequency is 3.29 eV along c, 3.04 along a and 2.73 along b, with a root mean square of 3.03. On their own k-mesh, these sums have 0.57 states per eV and atom at the Fermi level.", "The resistivity times λ is 18.4 × 10⁻¹⁶ Ω m² along c, 19.3 along a and 24.0 along b, with a harmonic mean of 20.3."]}, "run_times": {"this_property": ["r²SCAN single point with band energies (8 atoms, 324 k-points, bands at 120 k-points): 19 s on 4 vCPUs (AMD EPYC).", "r²SCAN single point with band energies, 2 runs (8 atoms, 324 k-points): 11 s (bands at 248 k-points) and 13 s (bands at 320 k-points) on 16 vCPUs (AMD EPYC).", "BoltzTraP2, band interpolation and Boltzmann transport, 2 runs (8 atoms, 6 bands): 5 s (120 irreducible k-points) and 5 s (248 irreducible k-points) on 4 vCPUs (AMD EPYC).", "Together these used 8.3 vCPU-minutes."]}}